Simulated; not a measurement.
{"formula": "V3Mo2Fe", "space_group": "P4/mmm", "property": "magnetic ground state among collinear orders", "method": {"name": "r²SCAN", "program": "dft", "known_error": "On metals of V to Ni other than oxides and halides in our tests, it told rightly whether a magnet has a net moment or is an antiferromagnet in 82 of 96, made strong magnets' net moments 14% too large on average, and gave moments to 13 of 22 that have no magnetic order. Its competing phases and elements may have used any of our builds. Put on one zero, their energies agreed within 0.13 meV per atom in nine of ten, but about one magnetic run in fifty ended in another state."}, "notes": ["The moments are spins alone, and a site's is that within a sphere whose radius is about 0.4 of its atom's shortest bond.", "A label such as V2 counts that element's sites, in the structure's order.", "r²SCAN puts the magnetic metals Cr, Fe and Co too low in energy beside many of their compounds, so one that has been made can seem unstable, most of all where that element is among its competing phases.", "Plain r²SCAN's moments in the antiferromagnetic metals that we tested were about right where the measured ones are large, but 1 to 2 μB too high where those are about 2 μB or less. Plain r²SCAN also gives moments, small or large, to many metals that have no magnetic order."], "caution": "Some of these results are doubtful; see the notes after them.", "values": {"magnetic_order": "antiferromagnetic", "kind_of_order_is_decided_in_this_method": true, "net_moment_μB_per_formula_unit": 0.0, "site_moments_μB": {"V2": [1.02, -1.02], "Mo": [0.28, -0.28], "Fe": [2.48, -2.48]}, "list_of_orders": [{"order": "the ground state's order (spins opposed in all of the Fe–V2 pairs at 2.59 Å, none of the Fe–Fe pairs at 3.04 Å and 1/5 of the V2–V2 pairs at 6.08 Å)", "energy_meV_per_magnetic_atom": -16.8}, {"order": "spins opposed in all of the Fe–V2 pairs at 2.59 Å, none of the Fe–Fe pairs at 3.04 Å and none of the V2–V2 pairs at 6.08 Å", "energy_meV_per_magnetic_atom": 0}, {"order": "spins opposed in half of the Fe–Fe pairs at 3.04 Å (no moment on V and 2.0 μB on Fe)", "energy_meV_per_magnetic_atom": 86}]}, "structure": {"cell": {"a": 3.038, "c": 8.992}, "sites": [["V", "1a", 0, 0, 0], ["V", "2g", 0, 0, 0.3388], ["Mo", "2h", 0.5, 0.5, 0.1713], ["Fe", "1d", 0.5, 0.5, 0.5]], "relaxed_in": "r²SCAN", "starting_structure": "a calculated one from the Alexandria database"}, "ground_state": {"method": "r²SCAN", "program": "dft", "energy_above_hull_meV_per_atom": 27}, "notes_on_the_results": {"notes": ["By their coarse meshes of k-points, the list's energies can be several meV off.", "Spins are opposed in all of the Fe–V2 pairs at 2.59 Å and in none of the V2–V2 pairs at 2.90 Å. The spins form alternating (001) layers, 1.4 to 6.1 Å apart.", "This is the lowest state found from 13 collinear starts. The list's distances and energies, per magnetic atom, are from rougher runs with fewer k-points, on the structure relaxed from parallel spins. With the two compared states relaxed and with the full k-points, this state lies 16.4 meV per magnetic atom below the state that parallel spins led to. Some spins of a parallel start turned over by themselves, so there is no relaxed parallel state to compare with. The list leaves out further states, from +90 up. The atoms that count as magnetic here are 2/3 of the V and all of the Fe."]}}